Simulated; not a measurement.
{"formula": "HfFe4Si2", "space_group": "Pnnm", "property": "relaxed structure and formation energy", "method": {"name": "r²SCAN", "program": "dft", "known_error": "On magnetic metals in our tests, it missed measured formation enthalpies by 0.08 eV per atom and volumes by 2% on average. Its competing phases and elements may have used any of our builds. Put on one zero, their energies agreed within 0.13 meV per atom in nine of ten, but about one magnetic run in fifty ended in another state."}, "notes": ["A learned potential took the relaxation's first steps, and DFT finished it. No distortion of lower symmetry was looked for, except any that an order of spins or orbitals brings, so the crystal may be unstable against one.", "The values with spin–orbit coupling rest on a further run, with no atom moved and the spins started along c. All the others leave it out.", "The hull is built from a list of measured and predicted phases of these elements, in the same method. Most of those were relaxed by a learned potential and then loosely by DFT, which in a few left the potential's cell as it was.", "In our tests the cohesive energies of 22 transition metals missed by 0.4 eV per atom on average, and a compound carries its elements' errors in proportion.", "The states at the Fermi level are averaged over about 0.1 eV.", "A label such as Fe1 counts that element's sites, in the structure's order.", "The formation energy is relative to hcp Hf, ferromagnetic bcc Fe and diamond Si.", "r²SCAN puts the magnetic metals Cr, Fe and Co too low in energy beside many of their compounds, so one that has been made can seem unstable, most of all where that element is among its competing phases. In our tests, the formation energies of CoSb, Co₂P, Zr₂Co, HfCo₂, FeGe, FeSi and Cr₃Si lay about 0.1 to 0.2 eV per atom above measured ones, but those of Pt's alloys with Cr or Fe (CrPt₃, FePt, FePt₃ and Fe₃Pt) lay about as far below.", "r²SCAN can give a metal moments that are too large, or that the real one lacks, and can choose the wrong order."], "caution": "Some of these results are doubtful; see the notes after them.", "structure": {"cell": {"a": 6.537, "b": 7.224, "c": 3.85}, "sites": [["Hf", "2a", 0, 0, 0], ["Fe", "4g", 0.1515, 0.3914, 0], ["Fe", "4g", 0.4217, 0.1519, 0], ["Si", "4g", 0.2673, 0.6992, 0]], "relaxed_in": "r²SCAN", "before_relaxation": {"source": "a calculated one, made by putting other elements into a structure from the Materials Project or the Crystallography Open Database and relaxing it with the learned potential PET-OMat", "space_group": "P4_2/mnm", "cell": {"a": 6.863, "c": 3.712}, "sites": [["Hf", "2a", 0, 0, 0], ["Fe", "8i", 0.149, 0.5888, 0], ["Si", "4f", 0.2836, 0.2836, 0]]}}, "values": {"formation_energy_eV_per_atom": -0.375, "energy_above_hull_meV_per_atom": 42, "cohesive_energy_eV_per_atom": 5.28, "band_gap_eV": 0.0, "states_at_fermi_level_per_eV_per_atom": 0.42, "unenhanced_sommerfeld_coefficient_mJ_per_K2_per_mol_of_atoms": 0.99, "density_g_per_cm3": 8.37, "volume_Å3_per_atom": 12.98, "magnetic_order": "antiferromagnetic", "kind_of_order_is_decided_in_this_method": false, "net_moment_μB_per_formula_unit": 0.0, "formation_energy_with_spin_orbit_eV_per_atom": -0.375, "band_gap_with_spin_orbit_eV": 0.0, "states_at_fermi_level_with_spin_orbit_per_eV_per_atom": 0.42, "dimensions_of_bonding": 3, "is_polar": false, "nearest_neighbours_Å": {"Fe–Si": 2.3, "Hf–Si": 2.79}, "neighbours": {"Hf": "6 Si (2 at 2.79 and 4 at 2.84 Å) and 12 Fe at 2.97 to 3.21 Å", "Fe1": "4 Si (1 at 2.35, 2 at 2.43 and 1 at 2.82 Å), 6 Fe at 2.46 to 2.73 Å and 3 Hf (1 at 3.00 and 2 at 3.08 Å)", "Fe2": "3 Si (1 at 2.30 and 2 at 2.31 Å), 6 Fe at 2.42 to 2.73 Å and 3 Hf (1 at 2.97 and 2 at 3.21 Å)", "Si": "7 Fe (6 at 2.30 to 2.43 and 1 at 2.82 Å) and 3 Hf (1 at 2.79 and 2 at 2.84 Å)"}, "shortest_distances_of_other_pairs_Å": {"Hf–Hf": 3.85, "Si–Si": 3.85}, "lowest_mixture_of_other_formulas": [{"formula": "Fe3Si", "space_group": "Pm-3n", "share_of_atoms": 0.571, "formation_energy_eV_per_atom": -0.217, "structure_is_from": "our own calculations"}, {"formula": "HfFeSi", "space_group": "Pnma", "share_of_atoms": 0.429, "formation_energy_eV_per_atom": -0.685, "structure_is_from": "our own calculations"}], "energy_above_that_mixture_meV_per_atom": 42}, "notes_on_the_results": {"notes": ["The crystal's relaxation began in space group P4_2/mnm with 14 atoms in the primitive cell, and didn't keep that symmetry.", "The Fe₃Si in the mixture lies 15 meV per atom below a measured form, which is in space group Fm-3m (COD 9015475).", "No other structure of this formula was found to lie lower.", "The magnetic order is undecided, since the lowest states are too close to rank with confidence.", "Against the structure on which the magnetic orders were first compared, the lowest one's relaxation strains the crystal by up to 5.7% and shifts atoms by up to 0.17 Å."]}, "run_times": {"relaxation_and_ground_state": ["The learned potential PET-OMat, first guess at the structure, which DFT may not use (14 atoms): 8 s on 4 vCPUs (AMD EPYC).", "r²SCAN single point, 18 runs: from 9 s (14 atoms, 224 k-points, light settings) to 3.0 min (28 atoms, 112 k-points, spin-polarised, light settings) on 4 vCPUs, summing to 18 min.", "r²SCAN single point, 16 runs (spin-polarised): from 6 s (14 atoms, 224 k-points, light settings) to 40 s (28 atoms, 112 k-points, light settings) on 16 vCPUs, summing to 5.0 min.", "r²SCAN relaxation, 6 runs (spin-polarised): from 92 s (14 atoms, 216 k-points, 6 steps) to 4.0 min (14 atoms, 216 k-points, 7 steps) on 4 vCPUs, summing to 14 min.", "r²SCAN relaxation (14 atoms, 224 k-points, spin-polarised, 8 steps): 5 s on one H100 GPU.", "r²SCAN single point with band energies (14 atoms, 500 k-points, bands at 238 k-points, spin-polarised): 2.9 min on 4 vCPUs (Intel Xeon 6975P-C).", "r²SCAN single point with density of states (14 atoms, 108 k-points, 864-point k-mesh for the density of states, spin-polarised): 64 s on 4 vCPUs (Intel Xeon 6975P-C).", "r²SCAN+SOC single point with density of states (14 atoms, 108 k-points, 864-point k-mesh for the density of states): 54 min on 4 vCPUs (Intel Xeon Platinum 8375C).", "Together these used 7.4 vCPU-hours and 5 s of an H100."]}}